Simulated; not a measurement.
{"formula": "Sr2AlNbO6", "space_group": "Fm-3m", "property": "point defect", "of": {"defect": "O vacancy"}, "method": {"name": "HSE06 supercell at one k-point, with the atoms held where r²SCAN left them after a search in PBEsol, and corrected for its size", "program": "VASP 6.6.1, with our DFT code for the band gap and the permittivities, and pydefect 0.10.1 for the correction", "known_error": "Seven anion vacancies' levels were 0.5 eV from measured ones on average."}, "notes": ["Charges from +2 to −2 were calculated, in a supercell of 60 atoms whose images lie 9.5 Å apart. There, at one mean-value k-point, away from Γ, VASP relaxed twelve defect structures with PBEsol, and then, with r²SCAN, the best at each charge that the defect held. A relaxation stops, often at its first step in the second functional, once it is predicted to gain under 4 meV more in the first or 8 meV in the second, and that gain is counted. One that runs out of steps may have up to 50 meV left. The size correction (after Kumagai and Oba) uses a static permittivity of 26.", "The remaining notes are on the crystal's structure and ground state.", "In a wide-gap oxide of Ti, V, Nb, Ta, Mo or W, the gap in r²SCAN is typically 0 to 15% below the measured edge of absorption, by our tests."], "caution": "Some of these results are doubtful; see the notes after them.", "values": {"host_band_gap_eV": 4.51, "stable_charges": [2, 1, 0, -1], "transition_levels": [{"charges": "+2/+1", "above_valence_band_eV": 3.24, "below_conduction_band_eV": 1.28}, {"charges": "+1/0", "above_valence_band_eV": 3.9, "below_conduction_band_eV": 0.61}, {"charges": "0/-1", "above_valence_band_eV": 4.1, "below_conduction_band_eV": 0.41}]}, "structure": {"cell": {"a": 7.788}, "sites": [["Sr", "8c", 0.25, 0.25, 0.25], ["Al", "4a", 0, 0, 0], ["Nb", "4b", 0.5, 0.5, 0.5], ["O", "24e", 0.2455, 0, 0]], "relaxed_in": "r²SCAN", "starting_structure": "a calculated one from the Materials Cloud three-dimensional crystals database, as copied in the data set Massive Atomic Diversity"}, "ground_state": {"method": "r²SCAN", "program": "our DFT code", "energy_above_hull_meV_per_atom": 0, "magnetic_order": "none"}, "notes_on_the_results": {"notes": ["VASP then ran HSE06 on four of the defect's structures and on the perfect cell, with the atoms held. Those are the states that were stable in r²SCAN or might become so, and the hybrid hasn't tested any other charge. The valence-band top is the perfect cell's highest level, moved by r²SCAN's step from its k-point to the true top, and the gap of 4.5 eV is HSE06's by our DFT code.", "As the Fermi level rises through the gap, the defect's charge goes from +2 to +1, then 0, then −1. (+2/+1) lies 3.24 eV above the valence-band top and 1.28 eV below the conduction-band bottom. (+1/0) lies 3.90 eV above the valence-band top and 0.61 eV below the conduction-band bottom. (0/−1) lies 4.10 eV above the valence-band top and 0.41 eV below the conduction-band bottom.", "Counting from the valence-band top, the study from r²SCAN's energies, in the same gap, has (+2/+1) at 3.22 eV; (+1/0) at 3.93 eV; (0/−1) at 4.17 eV.", "At a charge of +2, its nearest Al (at first 1.91 Å away) moves about 0.15 Å outwards, and its nearest Nb (at first 1.98 Å away) moves about 0.2 Å outwards. At a charge of +1, with one unpaired electron and 49% of the atoms' spin on one Nb, its nearest Al (at first 1.91 Å away) moves about 0.1 Å outwards, and its nearest Nb (at first 1.98 Å away) moves about 0.05 Å outwards. At a charge of 0, its nearest Al (at first 1.91 Å away) moves by under 0.05 Å on average, and its nearest Nb (at first 1.98 Å away) moves about 0.05 Å inwards. At a charge of −1, with one unpaired electron and 84% of the atoms' spin on one Nb, its nearest Al (at first 1.91 Å away) moves by under 0.05 Å on average, and its nearest Nb (at first 1.98 Å away) moves about 0.1 Å inwards.", "The charge 0 is stable by only 0.10 eV, which is within this method's error, so it may not be stable at all. In the study in r²SCAN, the last electron at a charge of −1 is bound hardly more deeply, if at all, than one that traps itself in the perfect crystal, which gains 0.37 eV with its self-interaction avoided. So it may belong or pass to the host, and that charge may not be stable. In such a compound of Nb, HSE06's gap may be too wide as well as too narrow, and the levels' depths err with it."]}, "run_times": {"this_property": ["Our DFT code, r²SCAN single point (10 atoms, 4×4×4 k-mesh): 4 s on 4 vCPUs (Intel Xeon 6975P-C).", "Our DFT code, HSE06 single point (10 atoms, 4×4×4 k-mesh): 8 s on 16 vCPUs (Intel Xeon).", "Our DFT code, r²SCAN single point with band energies (10 atoms, 6×6×6 k-mesh, bands at 4 k-points): 6 s on 4 vCPUs (Intel Xeon 6975P-C).", "Our DFT code, r²SCAN DFPT Γ-point phonons, permittivity and Born charges with their ground state (10 atoms, 4×4×4 k-mesh, further k-points of its own for the field's response): 24 s on 4 vCPUs (AMD EPYC).", "pydefect, finite-size charge corrections, 14 runs: 2 to 5 s each on 4 vCPUs, summing to 38 s.", "Its runs, timed or not, include those on the perfect crystal, and the semilocal search for the defect's structures."]}}